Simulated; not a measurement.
{"formula": "BaSnTeO6", "space_group": "P312", "property": "Mössbauer parameters", "of": {"nucleus": "119Sn"}, "method": {"name": "r²SCAN", "program": "dft", "known_error": "In our tests its isomer shifts missed 27 measured ones by 0.12 mm/s on average, and its splittings were typically a quarter off, and too large for tin(II)."}, "notes": ["The parameters are for atoms at rest. Velocities are for the γ ray of 23.87 keV. The splitting has the sign of eQVzz, for the excited level's tabulated quadrupole moment Q of −132 mb (Stone, IAEA, INDC(NDS)-0833, 2021).", "The isomer shift is against CaSnO₃ or SnO₂, from the density at the nucleus by a straight line that is fitted to the measured shifts of 27 sites. How well it ranks similar crystals hasn't been tested.", "Spin–orbit coupling is left out, which can move the gradients at and beside Sn and Te. In our tests it moved some heavy elements' by next to nothing, and Bi's in Bi₂Se₃ by over half.", "The remaining notes are on the crystal's structure and ground state.", "The gap in r²SCAN is typically 20 to 30% too narrow, by our tests."], "structure": {"cell": {"a": 5.352, "c": 5.778}, "sites": [["Ba", "1a", 0, 0, 0], ["Sn", "1d", "1/3", "2/3", 0.5], ["Te", "1f", "2/3", "1/3", 0.5], ["O", "6l", 0.3922, 0.0184, 0.6927]], "relaxed_in": "r²SCAN", "starting_structure": "a calculated one, made by putting other elements into a structure from the Materials Project or the Crystallography Open Database and relaxing it with the learned potential PET-OMat"}, "values": {"sites": {"Sn": {"isomer_shift_mm_per_s": 0.15, "quadrupole_splitting_mm_per_s": -0.43, "Vzz_1e21_V_per_m2": 5.18, "asymmetry": 0, "Vzz_axis": "along c"}}}, "ground_state": {"method": "r²SCAN", "program": "dft", "energy_above_hull_meV_per_atom": 0, "magnetic_order": "none"}, "notes_on_the_results": {"notes": ["By Löwdin's projections, Sn's valence shell holds 0.82 s and 1.46 p electrons, of which the p orbital along the axis of Vzz holds 0.47 electrons, and the two across it 0.49 each on average. These counts move charge from anions to cations, so they compare only between sites with like neighbours, and to about 0.03 electron. In our tests an imbalance of under 0.2 electron followed the gradient poorly. In a few test crystals an s electron was worth about +3.6 mm/s of shift, and a p electron −0.4."]}, "run_times": {"this_property": ["r²SCAN single point with electric field gradients (9 atoms, 7×7×7 k-mesh): 12 s on 4 vCPUs (AMD EPYC).", "r²SCAN single point (9 atoms, 7×7×7 k-mesh): 13 s on 4 vCPUs (AMD EPYC).", "Together these used 1.7 vCPU-minutes."]}}